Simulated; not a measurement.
{"formula": "CsErZnTe3", "space_group": "Cmcm", "property": "lattice thermal conductivity", "of": {"temperature_K": 300}, "method": {"name": "the phonons' Boltzmann equation with three-phonon, four-phonon and isotope scattering, and wave-like tunnelling between branches, on forces from r²SCAN+rVV10", "program": "Our DFT code, phono3py 4.13 and FourPhonon 1.3, with our own scripts for the force constants", "known_error": "In our test of r²SCAN near 300 K on 44 crystals that are bonded in three dimensions, it lay typically 13% above single crystals' measured values and 50% above polycrystals', and one in ten was off by a factor of 2."}, "notes": ["The conductivity is a mean over directions, for the perfect lattice as it is at 0 K, whether or not that survives to this temperature.", "The force constants were fitted to the forces in 118 randomly displaced supercells, with Born charges found by perturbation theory in our DFT code with r²SCAN.", "The strongest bonds set the cubic forces' share, which says little of a loosely held atom.", "The carriers' medians are weighted by the heat that each mode carries, and that of the free path needn't be the product of the other two. These medians follow whichever modes still carry the heat, so more scattering can raise them.", "The carriers' speed along a direction is only its part that way, and the figures that name no direction are of the mean.", "Branches are counted from the lowest at each wavevector.", "The phonons' mesh has 750 wavevectors, and a listed mode's share of the heat is that of all its equivalent wavevectors together. The modes nearest Γ also stand for the longer waves that the mesh misses, so their shares, and those of the lowest frequencies, depend on the mesh.", "Tunnelling between branches is in the conductivity, and is left out of the shares of the heat and of the medians.", "The 4f levels of Er, which scatter phonons and hold heat in a real crystal, are left out.", "An element's sites are numbered in the order in which the structure lists them.", "Wavevectors q are in the reciprocal axes of the conventional cell. After ≡ comes the shortest equivalent one.", "Our tests of these vibrations against measurement had no crystal with a partly filled 4f shell in the core.", "The values leave out spin–orbit coupling.", "The remaining notes are on the crystal's structure and ground state.", "Er is calculated as trivalent, with its 4f electrons held in the core, so their moment and levels are left out. Its PAW file is pslibrary's, regenerated with an added f projector that was set by agreement with VASP.", "The gap in r²SCAN+rVV10 is typically 20 to 30% too narrow, by our tests.", "With spin–orbit coupling a gap in r²SCAN+rVV10 is usually too narrow, so it needn't be nearer the real one than the gap without.", "The ground state's values with spin–orbit coupling are our DFT code's without it, plus the changes that VASP finds in r²SCAN, since our DFT code can't add it with our PAW files that hold 4f electrons in the core."], "caution": "The crystal's structure or ground state is in some doubt; see the notes after the results.", "values": {"conductivity_W_per_m_K": 1.2, "conductivity_by_axis_W_per_m_K": {"a": 1.9, "b": 0.48, "c": 1.2}, "isotopically_pure_conductivity_W_per_m_K": 1.2, "conductivity_in_100_nm_grains_W_per_m_K": 0.95, "conductivity_by_axis_within_one_100_nm_grain_W_per_m_K": {"a": 1.5, "b": 0.38, "c": 0.97}, "frequency_below_which_heat_is_carried_in_100_nm_grains_cm-1": {"50%": 36, "90%": 85}, "percent_of_heat_by_the_lowest_three_branches_in_100_nm_grains": 49, "lattice_thermal_diffusivity_mm2_per_s": 1.0, "isochoric_heat_capacity_MJ_per_m3_K": 1.16, "heat_carriers": {"median_free_path_nm": 17, "median_speed_km_per_s": 1.4, "median_lifetime_ps": 12, "percent_of_heat_capacity_that_carries_half_the_heat": 2.3}, "heat_carriers_along_the_best_direction": {"median_speed_km_per_s": 1.1, "median_lifetime_ps": 12, "percent_of_heat_capacity_that_carries_half_the_heat": 1.6}, "heat_carriers_along_the_worst_direction": {"median_speed_km_per_s": 0.72, "median_lifetime_ps": 15, "percent_of_heat_capacity_that_carries_half_the_heat": 0.6}, "frequency_below_which_heat_is_carried_cm-1": {"50%": 33, "90%": 78}, "percent_of_heat_by_frequency_cm-1": {"0 to 20": 25, "20 to 40": 40, "40 to 60": 17, "60 to 80": 9, "80 to 100": 4, "100 to 120": 2, "over 120": 4}, "percent_of_heat_by_branch": {"1": 16, "2": 19, "3": 21, "4": 9, "5": 8, "6": 2, "7 to 36": 25}, "modes_that_carry_the_most_heat": [{"branch": 3, "at": "q = (1/15, 0, 0)", "equivalent_wavevectors": 2, "frequency_cm-1": 16, "speed_km_per_s": 3.0, "lifetime_ps": 82, "percent_of_heat": 3.4}, {"branch": 4, "at": "q = (2/15, 1/5, 1/5)", "equivalent_wavevectors": 8, "frequency_cm-1": 36, "speed_km_per_s": 2.5, "lifetime_ps": 19, "percent_of_heat": 1.4}, {"branch": 3, "at": "q = (1/15, 1/5, 0)", "equivalent_wavevectors": 4, "frequency_cm-1": 18, "speed_km_per_s": 2.8, "lifetime_ps": 23, "percent_of_heat": 1.4}, {"branch": 2, "at": "q = (1/15, 0, 1/5)", "equivalent_wavevectors": 4, "frequency_cm-1": 16, "speed_km_per_s": 1.9, "lifetime_ps": 44, "percent_of_heat": 1.3}, {"branch": 3, "at": "q = (0, 0, 1/5)", "equivalent_wavevectors": 2, "frequency_cm-1": 19, "speed_km_per_s": 2.8, "lifetime_ps": 31, "percent_of_heat": 1.3}, {"branch": 3, "at": "q = (1/15, 1/5, 1/5)", "equivalent_wavevectors": 8, "frequency_cm-1": 24, "speed_km_per_s": 2.5, "lifetime_ps": 15, "percent_of_heat": 1.3}, {"branch": 2, "at": "q = (1/15, 1/5, 1/5)", "equivalent_wavevectors": 8, "frequency_cm-1": 17, "speed_km_per_s": 1.8, "lifetime_ps": 27, "percent_of_heat": 1.3}, {"branch": 2, "at": "q = (0, 0, 1/5)", "equivalent_wavevectors": 2, "frequency_cm-1": 10, "speed_km_per_s": 1.7, "lifetime_ps": 82, "percent_of_heat": 1.3}], "heat_capacity_weighted_anharmonic_linewidth_percent_of_frequency": 2.1, "cubic_forces_at_classical_thermal_displacements_percent_of_harmonic": 22, "four_phonon_percent_of_heat_carrying_phonons_scattering": 11, "tunnelling_percent_of_conductivity": 6}, "structure": {"cell": {"a": 4.353, "b": 16.746, "c": 11.537}, "sites": [["Cs", "4c", 0, 0.2552, 0.25], ["Er", "4a", 0, 0, 0], ["Zn", "4c", 0, 0.5402, 0.25], ["Te", "4c", 0, 0.942, 0.25], ["Te", "8f", 0, 0.3779, 0.5555]], "relaxed_in": "r²SCAN+rVV10", "starting_structure": "a measured one from the Crystallography Open Database"}, "ground_state": {"method": "r²SCAN+rVV10", "program": "our DFT code", "energy_above_hull_meV_per_atom": 0, "magnetic_order_without_4f_moments": "none"}, "notes_on_the_results": {"notes": ["The conductivity would be 13% higher without four-phonon scattering, and 2% lower in the relaxation-time approximation.", "Our own correction for the longest sound waves, which phono3py's mesh samples poorly, gives 8% of the conductivity.", "The grains' walls are taken to scatter every phonon. The conductivity in grains includes 0.08 W/(m K) of tunnelling, which was calculated again with the walls' scattering added to the modes' widths. The values by axis within one grain include tunnelling.", "Tunnelling isn't calculated again for the mean values without four-phonon scattering and with one isotope of each element, but is held at 0.07 W/(m K).", "By the fitted force constants, the lowest optical mode at Γ is 30 cm⁻¹, with 39% of its kinetic energy on Te (28% on Te2 and 11% on Te1), 31% on Er and 30% on Cs; and the lowest mode of the waves that double the cell, at the zone-boundary point q = (1, 0, 0) ≡ (0, 1, 0), is 17 cm⁻¹, moving the atoms mostly along c, with 54% of its kinetic energy on Te (29% on Te2 and 25% on Te1) and 33% on Er. Under 40 cm⁻¹ the fit can be off by tens of cm⁻¹, and can hide a weak instability. A mode can be low because its atoms are heavy, so these shares needn't show which atom is held most loosely.", "A separate calculation of its harmonic spectrum, by frozen waves, found no imaginary mode at its own wavevectors.", "The remaining notes are on the crystal's structure and ground state.", "The ground state's band edges weren't searched for again with spin–orbit coupling, so its gap with that may be too wide."]}, "run_times": {"this_property": ["Drawing of randomly displaced supercells: 2 s on 4 vCPUs (AMD EPYC).", "Our DFT code, r²SCAN+rVV10 single point, 122 runs: from 23 s (48 atoms, 4 k-points) to 4.8 min (60 atoms, 4 k-points) on 4 vCPUs, summing to 2.5 h.", "Our DFT code, r²SCAN DFPT permittivity and Born charges with their ground state (12 atoms, 48 k-points, 768-point k-mesh for the field's response in a reduced basis): 6.8 min on 16 vCPUs (AMD EPYC).", "phono3py and FourPhonon, phonon Boltzmann transport with three-phonon scattering and randomly sampled four-phonon processes, after a fit of force constants to given forces (12 atoms, 750 three-phonon q-points): 6.4 min on 16 vCPUs (Intel Xeon).", "Together these used 14 vCPU-hours."]}}